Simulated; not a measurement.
{"formula": "Ba2FeInO5", "space_group": "Cmc2_1", "property": "electric field gradients and quadrupole couplings", "method": {"name": "r²SCAN+U (U = 2.5 eV on Fe)", "program": "dft", "known_error": "In our tests on 74 crystals, none a known magnet or with a U, 83 quadrupole couplings lay typically 10% from the measured ones, but small ones can be far off, and in four salts with nearly degenerate d orbitals Fe's Mössbauer splittings were mostly 1.6 to 3 times too large."}, "notes": ["The gradients are for atoms at rest. Vzz is the tensor's principal value of largest size. A coupling is the size of eQVzz/h, for the isotope's tabulated quadrupole moment Q (Stone, IAEA, INDC(NDS)-0833, 2021). A site's number counts its element's sites in the structure's order.", "Spin–orbit coupling is left out, which can move the gradients at and beside In. In our tests it moved some heavy elements' by next to nothing, and Bi's in Bi₂Se₃ by over half.", "The gradients are those of the magnetic state, whose order, uneven filling of the orbitals or slight distortion can give a site a gradient or an asymmetry that the structure's symmetry forbids. Where it makes a site's atoms differ, the largest is given. An NQR line leaves out the hyperfine field of that order, which would split it.", "The remaining notes are on the crystal's structure and ground state.", "In our tests on oxides, the gap in r²SCAN with a U missed measured ones by 0.5 eV on average, and was about as often too wide as too narrow.", "r²SCAN+U can choose the wrong magnetic order, or give one to a crystal that really has none."], "caution": "Some of these results are doubtful; see the notes after them.", "structure": {"cell": {"a": 3.465, "b": 15.149, "c": 10.933}, "sites": [["Ba", "4a", 0, 0.1122, 0], ["Ba", "4a", 0, 0.1321, 0.3658], ["Fe", "4a", 0, 0.4435, 0.2332], ["In", "4a", 0, 0.212, 0.6562], ["O", "4a", 0, 0.0532, 0.6568], ["O", "4a", 0, 0.2914, 0.0313], ["O", "4a", 0, 0.3209, 0.2872], ["O", "4a", 0, 0.349, 0.678], ["O", "4a", 0, 0.4981, 0.3827]], "relaxed_in": "r²SCAN+U (U = 2.5 eV on Fe)", "starting_structure": "a calculated one from the Alexandria database"}, "values": {"sites": {"Ba1": {"Vzz_1e21_V_per_m2": -18.0, "asymmetry": 0.17, "isotope": "137Ba", "quadrupole_coupling_size_MHz": 103, "highest_NQR_line_MHz": 51.7}, "Ba2": {"Vzz_1e21_V_per_m2": 1.54, "asymmetry": 0.02, "isotope": "137Ba", "quadrupole_coupling_size_MHz": 8.77, "highest_NQR_line_MHz": 4.39}, "Fe": {"Vzz_1e21_V_per_m2": 6.8, "asymmetry": 0.24}, "In": {"Vzz_1e21_V_per_m2": 7.81, "asymmetry": 0.01, "Vzz_axis": "at 89° to its shortest bond (to O)", "isotope": "115In", "quadrupole_coupling_size_MHz": 146, "highest_NQR_line_MHz": 24.3}, "O1": {"Vzz_1e21_V_per_m2": 3.04, "asymmetry": 0.93, "isotope": "17O", "quadrupole_coupling_size_MHz": 1.88, "highest_NQR_line_MHz": 0.503}, "O2": {"Vzz_1e21_V_per_m2": 6.14, "asymmetry": 0.78, "isotope": "17O", "quadrupole_coupling_size_MHz": 3.8, "highest_NQR_line_MHz": 1.04}, "O3": {"Vzz_1e21_V_per_m2": 2.5, "asymmetry": 0.95, "isotope": "17O", "quadrupole_coupling_size_MHz": 1.55, "highest_NQR_line_MHz": 0.413}, "O4": {"Vzz_1e21_V_per_m2": 7.19, "asymmetry": 0.21, "isotope": "17O", "quadrupole_coupling_size_MHz": 4.45, "highest_NQR_line_MHz": 1.32}, "O5": {"Vzz_1e21_V_per_m2": 3.18, "asymmetry": 0.01, "isotope": "17O", "quadrupole_coupling_size_MHz": 1.97, "highest_NQR_line_MHz": 0.591}}}, "ground_state": {"method": "r²SCAN+U", "program": "dft", "energy_above_hull_meV_per_atom": 89, "magnetic_order": "antiferromagnetic"}, "notes_on_the_results": {"notes": ["Among the atoms of In, Vzz lies along 2 different directions.", "By Löwdin's projections, In's p orbital along the axis of Vzz holds 0.41 electrons, and the two across it 0.43 each on average. These counts move charge from anions to cations, so they compare only between sites with like neighbours, and to about 0.03 electron. In our tests an imbalance of under 0.2 electron followed the gradient poorly.", "Where the asymmetry is near 1, Vzz's sign and axis say little.", "The remaining notes are on the crystal's structure and ground state.", "The crystal lies 89 meV per atom above another structure of this formula, one built by analogy with a form of Ba₂InGaO₅, in space group Ima2."]}, "run_times": {"this_property": ["r²SCAN+U single point with electric field gradients (36 atoms, 72 k-points, spin-polarised): 79 s on 16 vCPUs (AMD EPYC).", "r²SCAN+U single point (36 atoms, 72 k-points, spin-polarised): 67 s on 16 vCPUs (AMD EPYC).", "Together these used 39 vCPU-minutes."]}}